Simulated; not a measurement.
{"formula": "RhP3", "space_group": "Im-3", "property": "surface energy and work function", "of": {"face": "(1 0 0)", "termination": "half a plane of P, with P at 1.14 Å and Rh at 2.01 Å beneath it as cut"}, "method": {"name": "r²SCAN on a slab", "program": "dft", "known_error": "In our r²SCAN tests, work functions were 0.2 eV too low on average and up to 0.7 (37 faces of 16 crystals), and five elements' mean surface energies within 21% of measurement; compounds' are untested."}, "notes": ["The surface stress is rough: in our test on one face of a metal, it went from 0.8 to 1.9 N/m with the mesh and the thickness.", "The cut leaves half of one plane on each side, and a face that ends in a whole plane can have very different values.", "The cut breaks 9.3 P–P (2.24 to 2.33 Å) and 6.2 Rh–P (2.35 Å) bonds per nm², for the two new faces together.", "The slab is bare and stoichiometric. A learned potential (PET-OMat) chose its cut and starting positions, from which r²SCAN relaxed it. A reconstruction may have been missed, and no other thickness was tried."], "caution": "Some of these results are doubtful; see the notes after them.", "values": {"surface_energy_J_per_m2": 1.47, "work_function_eV": 5.37, "tensile_surface_stress_averaged_over_directions_N_per_m": 0.9, "outer_atoms_move_out_from_slab_middle_A": {"P": -0.59}}, "structure": {"cell": {"a": 8.026}, "sites": [["Rh", "8c", 0.25, 0.25, 0.25], ["P", "24g", 0, 0.1396, 0.355]], "relaxed_in": "r²SCAN", "starting_structure": "a calculated one from the Materials Project", "slab": {"atoms": 48, "thickness_A": 12.0, "surface_cell": {"a": 8.03, "b": 8.03, "gamma": 90.0}}}, "ground_state": {"method": "r²SCAN", "program": "dft", "energy_above_hull_meV_per_atom": 0, "magnetic_order": "none"}, "notes_on_the_results": {"notes": ["Relaxing moves P atoms by up to 1.3 Å, so the values are of a face that has rearranged, and may no longer end as it was cut.", "Another cut of this face gives 1.32 J/m², as the mean of its two sides.", "The remaining notes are on the crystal's structure and ground state.", "The ground state's bands, in r²SCAN, touch or overlap only slightly, and that functional can close a real gap."]}, "run_times": {"this_property": ["The learned potential PET-OMat, first guess at the structure, which DFT may not use (16 atoms): 11 s on 4 vCPUs (AMD EPYC).", "The learned potential PET-OMat, screening and relaxations of candidate slabs, 3 runs (at most 112 atoms): from 69 s (1 face) to 2.9 min (9 faces) on 16 vCPUs (AMD EPYC), summing to 5.9 min.", "r²SCAN relaxation in a fixed cell, 6 runs (cell with vacuum): from 33 s (48 atoms, 25 k-points, 5 steps) to 4.0 min (64 atoms, 24 k-points, 10 steps) on 16 vCPUs (AMD EPYC), summing to 12 min.", "r²SCAN single point, 9 runs: from 32 s (48 atoms, 49 k-points, cell with vacuum) to 2.5 min (64 atoms, 40 k-points, cell with vacuum) on 16 vCPUs (AMD EPYC), summing to 13 min.", "Together these used 8.3 vCPU-hours.", "These runs were for 6 cuts of its faces together."]}}